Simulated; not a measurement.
{"formula": "Ca2Pd3As5", "space_group": "Ibam", "property": "optical response and colour of a metal", "method": {"name": "r²SCAN", "program": "dft", "known_error": "In our tests on 21 metals, its reflectance near 633 nm missed the measured one by 4 percentage points in the median, but by 19 to 28 in copper, TiN and AuAl₂, and in an earlier test by 38 in VN."}, "notes": ["The spectrum is that of independent particles, without local fields or spin–orbit coupling. The free electrons' damping isn't calculated, but taken as 0.1 eV. The transitions between bands are smeared by 0.1 eV, and their lifetimes, which would smooth peaks and dips, are left out.", "A reflectance is a flat surface's at normal incidence, and the colour is that of its mirror reflection in daylight. They and ε are means over polarisations. The film is free-standing and has that mean ε, and the sunlight is AM1.5G. The sphere is far smaller than the wavelength, and a value for a range is a mean over photon energy.", "The lowest plasmon is taken as the first energy at which ε₁ rises through zero with an ε₂ under 2, or under 5 if that zero is sharp. The strongest peak of energy loss can lie far higher. Over 8 eV ε₁ often grazes zero, so the plasmon can be many eV wide, and another zero could have counted. Its energy hasn't been tested against measurement."], "structure": {"cell": {"a": 10.182, "b": 11.717, "c": 6.641}, "sites": [["Ca", "8j", 0.2258, 0.3747, 0], ["Pd", "4a", 0, 0, 0.25], ["Pd", "8j", 0.1055, 0.6444, 0], ["As", "4b", 0.5, 0, 0.25], ["As", "8g", 0, 0.221, 0.25], ["As", "8j", 0.1545, 0.108, 0]], "relaxed_in": "r²SCAN", "starting_structure": "a calculated one from the Alexandria database"}, "values": {"unscreened_plasma_energy_of_free_electrons_eV": 2.79, "least_unscreened_plasma_energy_over_polarisations_eV": 1.96, "polarisation_of_plasmon_and_onset": "along c", "lowest_plasmon_eV": 16.24, "interband_onset_eV": null, "reflectance_percent": {"450 nm": 45, "550 nm": 49, "633 nm": 53, "650 nm": 54}, "permittivity_at_633_nm": {"ε1": -2.3, "ε2": 15}, "interband_ε2": {"0.5 eV": 72, "0.75 eV": 36, "1 eV": 31, "1.25 eV": 25, "1.5 eV": 25, "2 eV": 15, "3 eV": 12, "5 eV": 7.6}, "plasmonic_quality_−ε1/ε2_at_633_nm": 0.15, "colour_CIELAB": {"L*": 75, "a*": 1, "b*": 4, "C*": 4}, "sunlight_absorbed_by_an_opaque_piece_percent": 44, "daylight_through_a_10_nm_film_percent": 31, "width_of_hyperbolic_range_eV": 0.0, "absorption_of_a_small_sphere_in_water_um2_per_um3": {"400 to 700 nm": 18, "700 to 1350 nm": 5.4}, "mean_interband_ε2_from_800_to_2500_nm": 34}, "ground_state": {"method": "r²SCAN", "program": "dft", "energy_above_hull_meV_per_atom": 116, "magnetic_order": "none"}, "notes_on_the_results": {"notes": ["The free electrons' plasma energy is 2.79 eV (2.0 along a, 2.8 along b and 3.5 along c). The plasmon is given for light polarised along c, where the crystal conducts best. That polarisation's ε₁ first rises through zero at 5.65 eV, but with an ε₂ of 5.9 that is too damped to count as a plasmon. The lowest zero that is sharp, or has little loss, is the plasmon at 16.24 eV.", "For light polarised along c, the ε₂ of the transitions between bands is already over 1 at 0.3 eV, the lowest energy that is looked at, so no onset is given. A clear window, in which it stays under 1 just above the plasmon, is looked for only where the plasmon lies under 5 eV.", "At 633 nm, by axis, ε is 0.27 + 16i along a, −1.5 + 15i along b and −5.9 + 16i along c. Depending on the polarisation, it reflects 50% along a, 51% along b and 58% along c, a contrast of 9 points by the unrounded values.", "The absorption of a small sphere of it in water has no strong, clear peak between 0.5 and 5 eV, but rises to 56 μm² per μm³ by 5 eV. The sphere's plasmon needs ε₁ near −3.5 and a small ε₂.", "From 1.93 eV to 5.21 eV, ε₁ is negative for one polarisation and positive for another, and that is the widest of several such stretches. But to count as hyperbolic it has to be larger in size than ε₂ in both, and no such range is 0.05 eV wide. Within that stretch it comes nearest at 2.69 eV, where ε is 0.58 + 14i along a, 2.7 + 11i along b and −2.7 + 11i along c."]}, "run_times": {"this_property": ["r²SCAN single point with independent-particle optics (20 atoms, 192 k-points, 314 bands, k·p interpolation between the k-points): 3.0 min on 16 vCPUs (Intel Xeon)."]}}